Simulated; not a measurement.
{"formula": "KBaLaF6", "space_group": "P-6", "property": "electric field gradients and quadrupole couplings", "method": {"name": "r²SCAN", "program": "dft", "known_error": "In our tests on 74 crystals, 83 quadrupole couplings of various elements lay typically 10% from the measured ones, and within 25% four times in five, though small ones can be far off."}, "notes": ["The gradients are for atoms at rest. Vzz is the tensor's principal value of largest size. A coupling is the size of eQVzz/h, for the isotope's tabulated quadrupole moment Q (Stone, IAEA, INDC(NDS)-0833, 2021). A site's number counts its element's sites in the structure's order.", "The remaining notes are on the crystal's structure and ground state.", "The gap of a halide in r²SCAN is typically 25 to 35% too narrow, by our tests."], "caution": "Some of these results are doubtful; see the notes after them.", "structure": {"cell": {"a": 6.638, "c": 3.854}, "sites": [["K", "1a", 0, 0, 0], ["Ba", "1c", "1/3", "2/3", 0], ["La", "1f", "2/3", "1/3", 0.5], ["F", "3j", 0.425, 0.1017, 0], ["F", "3k", 0.0527, 0.6886, 0.5]], "relaxed_in": "r²SCAN", "starting_structure": "a calculated one, made by putting other elements into a structure from the Materials Project or the Crystallography Open Database and relaxing it with the learned potential PET-OMat"}, "values": {"sites": {"K": {"Vzz_1e21_V_per_m2": 2.82, "asymmetry": 0.0, "isotope": "39K", "quadrupole_coupling_size_MHz": 4.12, "highest_NQR_line_MHz": 2.06}, "Ba": {"Vzz_1e21_V_per_m2": 5.3, "asymmetry": 0.0, "isotope": "137Ba", "quadrupole_coupling_size_MHz": 30.3, "highest_NQR_line_MHz": 15.1}, "La": {"Vzz_1e21_V_per_m2": -8.37, "asymmetry": 0.0, "Vzz_axis": "along c", "isotope": "139La", "quadrupole_coupling_size_MHz": 41.7, "highest_NQR_line_MHz": 8.93}, "F1": {"Vzz_1e21_V_per_m2": -2.56, "asymmetry": 0.41}, "F2": {"Vzz_1e21_V_per_m2": 1.43, "asymmetry": 0.95}}}, "ground_state": {"method": "r²SCAN", "program": "dft", "energy_above_hull_meV_per_atom": 0, "magnetic_order": "none"}, "notes_on_the_results": {"notes": ["Where the asymmetry is near 1, Vzz's sign and axis say little.", "The remaining notes are on the crystal's structure and ground state.", "The crystal's relaxation began in space group P3 with 9 atoms in the primitive cell, and ended within 0.03 Å of the higher symmetry of space group P-6."]}, "run_times": {"this_property": ["r²SCAN single point with electric field gradients (9 atoms, 300 k-points): 20 s on 4 vCPUs (Intel Xeon)."]}}